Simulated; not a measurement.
{"formula": "La4W3N10", "space_group": "I4/mmm", "property": "plasma frequency and Fermi velocity", "method": {"name": "r²SCAN", "program": "The DFT code and BoltzTraP2 26.3.1", "known_error": "In our tests on 28 metals, its plasma frequencies missed the measured ones by 13% in the median and were mostly too high, most of all in the magnets Fe and FeSn, at 1.7 and 2.6 times the measured."}, "notes": ["BoltzTraP2 interpolated the bands from 572 irreducible k-points. The sums over the Fermi surface are at 300 K, without spin–orbit coupling. The plasma frequency is Drude's, unscreened. All electrons are taken to have one mean free path λ, which isn't calculated. Correlations that make electrons heavier are left out."], "caution": "The crystal's structure or ground state is in some doubt; see the notes after the results.", "values": {"plasma_frequency_eV": 1.64, "rms_fermi_velocity_1e5_m_per_s": 2.51, "resistivity_times_mean_free_path_1e-16_ohm_m2": 72.9, "lowest_plasma_frequency_eV": 0.44, "highest_plasma_frequency_eV": 1.98, "resistivity_times_mean_free_path_along_best_axis_1e-16_ohm_m2": 52.0, "resistivity_times_mean_free_path_along_worst_axis_1e-16_ohm_m2": 371}, "structure": {"cell": {"a": 3.993, "c": 28.668}, "sites": [["La", "4e", 0, 0, 0.298], ["La", "4e", 0, 0, 0.4317], ["W", "2a", 0, 0, 0], ["W", "4e", 0, 0, 0.1414], ["N", "4c", 0, 0.5, 0], ["N", "4e", 0, 0, 0.0696], ["N", "4e", 0, 0, 0.2112], ["N", "8g", 0, 0.5, 0.1395]], "relaxed_in": "r²SCAN", "starting_structure": "a calculated one from the Alexandria database"}, "ground_state": {"method": "r²SCAN", "program": "dft", "energy_above_hull_meV_per_atom": 63, "magnetic_order": "none"}, "notes_on_the_results": {"notes": ["The plasma frequency is 1.98 eV in the ab plane and 0.44 along c, with a root mean square of 1.64. On their own k-mesh, these sums have 0.22 states per eV and atom at the Fermi level.", "The resistivity times λ is 52.0 × 10⁻¹⁶ Ω m² in the ab plane and 371 along c, with a harmonic mean of 72.9.", "The remaining notes are on the crystal's structure and ground state.", "The ground state's bands, in r²SCAN, touch or overlap only slightly, and that functional can close a real gap."]}, "run_times": {"this_property": ["r²SCAN single point with band energies, 7 runs (17 atoms, 200 k-points): from 10 s (bands at 45 k-points) to 26 s (bands at 320 k-points) on 16 vCPUs (AMD EPYC), summing to 2.3 min.", "BoltzTraP2, band interpolation and Boltzmann transport, 4 runs (17 atoms, 10 bands): from 3 s (45 irreducible k-points) to 5 s (572 irreducible k-points) on 4 vCPUs (AMD EPYC), summing to 15 s.", "Together these used 38 vCPU-minutes."]}}